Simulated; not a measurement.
{"material": "C2/m Hf₂Te(001) on Pnma Ni₂Si(001)", "family": "joints between two conductors", "design": {"substrate": "Ni2Si", "film": "Hf2Te", "fit": 1}, "method": "One abrupt interface between two stoichiometric slabs in vacuum, at 0 K, with the film strained to the substrate. Indices are on the axes of each space group's standard setting. Each crystal was relaxed beforehand in r²SCAN+rVV10 in VASP. The learned potential PET-MAD ranked its faces and endings, and with D3 chose the arrangement, and but for magnetic metals and some other magnets set the film's thinning and inner displacements and each slab's far face, which DFT holds as they are. r²SCAN+rVV10 in our DFT code (PAW, 480 eV, dipole correction) relaxed up to 6 Å on each side of the interface, and the same atoms of each slab alone, for up to three pairs of endings. The values are those of the pair with the highest work of separation less the cost of its two cuts, which is the potential's less what the bare slabs gain in DFT.", "check_against_measurements": {"summary": "The works were compared with published values for 30 pairs. The 6 pairs of solid elements, whose values rest on estimated surface energies, were 0.27 J/m² off (root mean square), but the 24 of a metal on a carbide, nitride or boride, mostly measured as liquid drops and then raised by 28% (the median by which the solid metals' calculated surface energies exceed their liquids' measured surface tensions), were 1.3 J/m² too high on average, and their differences hardly beat predicting none (1.15 against 1.26 J/m²). The work functions of 41 faces, nearly all of elements, were 0.31 eV off, and 0.11 eV too low on average. Works between other compounds, and the distance, are unchecked. About a fifth of the library was added after this comparison: most of its magnets, ordered alloys and semimetals, every crystal of over 24 atoms, and those with Pr, Nd or a noble gas.", "properties": {"work of separation": {"bar": "missed, with an error in a change of 1.18 J/m², against a bar of 0.45 and 1.44 for predicting no change", "least_change_taken_as_resolved": "1.45 J/m²"}, "contact potential": {"bar": "missed, with an error in a change of 0.41 eV, against a bar of 0.30 and 0.82 for predicting no change", "least_change_taken_as_resolved": "0.45 eV"}}}, "warnings": ["Nothing tests how far the two crystals would react in time, or whether this interface could be grown. Other faces, endings or oxygen contents can give very different values."], "substrate": {"formula": "Ni2Si", "space_group": "Pnma", "lattice_lengths_A": [4.913, 3.698, 6.996], "face": "(001)", "cells_in_the_ending": 1, "outer_planes_before_relaxing": "Ni, Si at 0.6 Å, Ni at 1.0 Å, Ni at 1.9 Å", "on_the_relaxed_bare_face": "each element's outermost atom lies at a depth of 0.0 Å for Ni and 0.4 Å for Si", "bare_work_function_eV": 4.74}, "film": {"formula": "Hf2Te", "space_group": "C2/m", "lattice_lengths_A": [15.157, 3.735, 10.036], "face": "(001)", "cells_in_the_ending": 1, "outer_planes_before_relaxing": "HfTe, Te at 0.7 Å, Hf at 2.2 Å, Hf at 2.6 Å", "on_the_relaxed_bare_face": "each element's outermost atom lies at a depth of 0.0 Å for Te and 0.3 Å for Hf", "note": "The lattice lengths are the unstrained crystal's, and the bare levels the strained film's.", "bare_work_function_eV": 3.4}, "fit": "2 cells of Hf₂Te(001) on 3 of Ni₂Si(001), with [010] along [010], in 54.5 Å² and 120 atoms; the film is strained by −1.0% and −2.8% in the plane and +1.1% along its normal", "values": {"work_of_separation_J_per_m2": 2.16, "shortest_distance_across_A": 2.59, "contact_potential_eV": -1.33}, "standard_errors": {}, "definitions": {"work_of_separation_J_per_m2": "The energy to part the interface into two relaxed slabs, with the film still strained.", "shortest_distance_across_A": "The shortest distance between an atom of the substrate and one of the film.", "contact_potential_eV": "The film's work function less the substrate's, on the bare faces that join."}, "search": ["the learned potential PET-MAD, with D3's dispersion, relaxed 48 placings of 3 pairs of endings, and has a work of separation of 2.42 J/m² for this one", "Ni₂Si ends, before relaxing and in one cell of its face, in Ni, Si at 0.6 Å, Ni at 1.0 Å, Ni at 1.9 Å", "Hf₂Te ends, before relaxing and in one cell of its face, in HfTe, Te at 0.7 Å, Hf at 2.2 Å, Hf at 2.6 Å"], "other_endings": ["in the same DFT with Ni₂Si ending in Ni, Si at 0.4 Å, Ni at 1.0 Å, Ni at 1.6 Å, which ranks 0.20 J/m² behind: contact potential −1.16 eV and work of separation 1.96 J/m², with a bare work function of 4.57 eV for Ni₂Si and Te–Ni nearest across (its joined cell's furthest atom, of Hf, moved 0.51 Å)", "in the same DFT with Ni₂Si ending in Si, Ni at 0.4 Å, Ni at 1.2 Å, Si at 1.6 Å, which ranks 0.36 J/m² behind: contact potential −1.61 eV and work of separation 1.84 J/m², with a bare work function of 5.01 eV for Ni₂Si and Hf–Ni nearest across (its joined cell's furthest atom, of Hf, moved 0.41 Å)"], "bonding": "shortest distance across 2.59 Å (Te–Ni, the film's atom first); contacts within 1.17 times their covalent radii and 0.7 Å of both atoms' shortest: Te–Ni 7.3 per nm² at 2.59–2.74 Å, Hf–Ni 14.7 per nm² at 2.63–3.15 Å, Hf–Si 5.5 per nm² at 2.84–3.02 Å", "structure": {"cell_A": [[3.698, 0.0, 0.0], [0.0, 14.739, 0.0], [0.0, 0.0, 46.08]], "symbols": "Ni Si Ni Ni Si Ni Ni Si Ni Ni Si Ni Ni Si Ni Ni Si Ni Ni Si Ni Ni Si Ni Ni Si Ni Ni Si Ni Ni Si Ni Ni Si Ni Ni Si Ni Ni Si Ni Ni Si Ni Ni Si Ni Ni Si Ni Ni Si Ni Ni Si Ni Ni Si Ni Ni Si Ni Ni Si Ni Ni Si Ni Ni Si Ni Hf Te Te Hf Hf Hf Hf Hf Hf Te Te Hf Hf Te Te Hf Hf Hf Hf Hf Hf Te Te Hf Hf Te Te Hf Hf Hf Hf Hf Hf Te Te Hf Hf Te Te Hf Hf Hf Hf Hf Hf Te Te Hf", "substrate_atoms": 72, "positions_from_the_learned_potential_A": [[0.92, 4.71, 6.72], [2.77, 0.96, 7.2], [2.77, 3.28, 7.58], [0.92, 1.69, 8.37], [0.92, 3.92, 8.8], [2.77, 0.26, 9.49], [2.77, 2.71, 10.04], [0.92, 1.48, 10.68], [0.92, 4.1, 11.07], [2.77, 0.84, 11.91], [2.77, 3.48, 12.29], [0.92, 2.25, 12.93], [0.92, 4.7, 13.54], [2.77, 1.03, 14.19], [2.77, 3.3, 14.59], [0.92, 1.63, 15.44], [0.93, 3.91, 15.83], [2.77, 0.26, 16.52], [2.77, 2.67, 17.1], [0.93, 1.39, 17.75], [0.92, 4.19, 18.14], [2.77, 0.63, 19.1], [2.77, 3.61, 19.3], [0.93, 2.28, 19.82], [0.92, 9.62, 6.72], [2.77, 5.88, 7.2], [2.77, 8.19, 7.58], [0.92, 6.6, 8.37], [0.92, 8.83, 8.8], [2.77, 5.17, 9.49], [2.77, 7.62, 10.04], [0.92, 6.39, 10.68], [0.92, 9.02, 11.07], [2.77, 5.75, 11.91], [2.77, 8.4, 12.29], [0.92, 7.16, 12.93], [0.92, 9.62, 13.54], [2.77, 5.94, 14.19], [2.77, 8.21, 14.52], [0.92, 6.52, 15.39], [0.93, 8.82, 15.71], [2.77, 5.13, 16.49], [2.77, 7.6, 16.89], [0.93, 6.42, 17.67], [0.92, 9.07, 17.95], [2.77, 5.86, 18.94], [2.77, 8.37, 19.07], [0.92, 7.3, 19.79], [0.92, 14.53, 6.72], [2.77, 10.79, 7.2], [2.77, 13.1, 7.58], [0.92, 11.51, 8.37], [0.92, 13.74, 8.8], [2.77, 10.08, 9.49], [2.77, 12.53, 10.04], [0.92, 11.3, 10.68], [0.92, 13.93, 11.07], [2.77, 10.67, 11.91], [2.77, 13.31, 12.29], [0.92, 12.07, 12.93], [0.92, 14.53, 13.54], [2.77, 10.85, 14.19], [2.77, 13.16, 14.56], [0.92, 11.5, 15.38], [0.93, 13.8, 15.8], [2.77, 10.06, 16.37], [2.77, 12.54, 16.96], [0.92, 11.34, 17.66], [0.92, 13.88, 18.16], [2.77, 10.62, 18.78], [2.77, 13.0, 19.25], [0.93, 11.82, 19.93], [0.92, 7.38, 39.01], [2.77, 5.27, 39.36], [2.77, 9.51, 38.71], [0.93, 4.62, 37.09], [2.77, 7.04, 36.72], [0.92, 9.44, 36.36], [2.78, 4.55, 34.73], [0.93, 6.95, 34.36], [2.77, 9.41, 34.0], [0.92, 4.52, 32.44], [0.92, 8.74, 31.83], [2.77, 6.57, 31.73], [0.93, 7.53, 29.21], [2.78, 5.36, 29.12], [2.77, 9.58, 28.5], [0.93, 4.69, 26.95], [2.77, 7.14, 26.58], [0.93, 9.53, 26.22], [2.77, 4.68, 24.6], [0.93, 7.08, 24.24], [2.77, 9.53, 23.91], [0.93, 4.63, 22.34], [0.93, 8.9, 21.79], [2.77, 6.66, 21.56], [2.77, 0.01, 39.01], [0.92, 12.64, 39.36], [0.92, 2.15, 38.71], [2.77, 11.99, 37.09], [0.92, 14.4, 36.72], [2.77, 2.07, 36.36], [0.93, 11.92, 34.73], [2.78, 14.32, 34.36], [0.93, 2.04, 34.0], [2.77, 11.89, 32.44], [2.77, 1.37, 31.83], [0.92, 13.94, 31.73], [2.78, 0.16, 29.21], [0.93, 12.73, 29.12], [0.93, 2.21, 28.5], [2.77, 12.06, 26.95], [0.92, 14.51, 26.58], [2.77, 2.16, 26.22], [0.92, 12.08, 24.6], [2.77, 14.46, 24.13], [0.93, 2.13, 23.88], [2.77, 12.09, 22.3], [2.77, 1.54, 21.67], [0.92, 14.14, 21.11]], "relaxed_positions_A": [[0.92, 4.71, 6.72], [2.77, 0.96, 7.2], [2.77, 3.28, 7.58], [0.92, 1.69, 8.37], [0.92, 3.92, 8.8], [2.77, 0.26, 9.49], [2.77, 2.71, 10.04], [0.92, 1.48, 10.68], [0.92, 4.1, 11.07], [2.77, 0.84, 11.91], [2.77, 3.48, 12.29], [0.92, 2.25, 12.93], [0.92, 4.7, 13.54], [2.77, 1.03, 14.19], [2.77, 3.3, 14.61], [0.92, 1.61, 15.45], [0.92, 3.85, 15.87], [2.77, 0.23, 16.47], [2.77, 2.63, 17.17], [0.92, 1.31, 17.76], [0.92, 4.13, 18.17], [2.77, 0.58, 19.09], [2.77, 3.63, 19.37], [0.92, 2.22, 19.86], [0.92, 9.62, 6.72], [2.77, 5.88, 7.2], [2.77, 8.19, 7.58], [0.92, 6.6, 8.37], [0.92, 8.83, 8.8], [2.77, 5.17, 9.49], [2.77, 7.62, 10.04], [0.92, 6.39, 10.68], [0.92, 9.02, 11.07], [2.77, 5.75, 11.91], [2.77, 8.4, 12.29], [0.92, 7.16, 12.93], [0.92, 9.62, 13.54], [2.77, 5.94, 14.19], [2.77, 8.19, 14.51], [0.92, 6.48, 15.4], [0.92, 8.75, 15.72], [2.77, 5.1, 16.49], [2.77, 7.57, 16.93], [0.92, 6.35, 17.69], [0.92, 9.04, 17.95], [2.77, 5.86, 18.97], [2.77, 8.39, 19.1], [0.92, 7.31, 19.81], [0.92, 14.53, 6.72], [2.77, 10.79, 7.2], [2.77, 13.1, 7.58], [0.92, 11.51, 8.37], [0.92, 13.74, 8.8], [2.77, 10.08, 9.49], [2.77, 12.53, 10.04], [0.92, 11.3, 10.68], [0.92, 13.93, 11.07], [2.77, 10.67, 11.91], [2.77, 13.31, 12.29], [0.92, 12.07, 12.93], [0.92, 14.53, 13.54], [2.77, 10.85, 14.19], [2.77, 13.14, 14.55], [0.92, 11.47, 15.38], [0.92, 13.74, 15.83], [2.77, 10.02, 16.33], [2.77, 12.5, 16.96], [0.92, 11.3, 17.62], [0.92, 13.82, 18.18], [2.77, 10.6, 18.74], [2.77, 12.97, 19.29], [0.92, 11.76, 19.87], [0.92, 7.37, 39.09], [2.77, 5.25, 39.44], [2.77, 9.5, 38.8], [0.92, 4.61, 37.17], [2.77, 7.02, 36.8], [0.92, 9.42, 36.45], [2.77, 4.54, 34.81], [0.93, 6.94, 34.44], [2.77, 9.4, 34.08], [0.92, 4.51, 32.53], [0.92, 8.72, 31.91], [2.77, 6.56, 31.81], [0.93, 7.51, 29.29], [2.77, 5.34, 29.2], [2.77, 9.56, 28.58], [0.92, 4.67, 27.03], [2.77, 7.13, 26.66], [0.92, 9.52, 26.3], [2.77, 4.71, 24.69], [0.92, 7.12, 24.29], [2.77, 9.53, 23.97], [0.92, 4.66, 22.44], [0.92, 8.93, 21.83], [2.77, 6.65, 21.57], [2.77, -0.0, 39.09], [0.92, 12.62, 39.44], [0.92, 2.13, 38.8], [2.77, 11.98, 37.17], [0.92, 14.39, 36.8], [2.77, 2.05, 36.45], [0.93, 11.91, 34.81], [2.77, 14.3, 34.44], [0.92, 2.03, 34.08], [2.77, 11.88, 32.53], [2.77, 1.35, 31.91], [0.92, 13.92, 31.81], [2.77, 0.15, 29.29], [0.93, 12.71, 29.2], [0.92, 2.19, 28.58], [2.77, 12.04, 27.03], [0.92, 14.5, 26.66], [2.77, 2.15, 26.3], [0.92, 12.1, 24.69], [2.77, 14.49, 24.24], [0.92, 2.13, 23.91], [2.77, 12.12, 22.4], [2.77, 1.51, 21.67], [0.92, 14.08, 21.14]], "largest_force_eV_per_A": 0.05}, "run_times": ["structure search with the learned potential PET-MAD and D3 (120 atoms): 346 s on 16 vCPUs (AMD EPYC).", "r²SCAN+rVV10 relaxation of a slab in our DFT code, 7 runs (48 to 120 atoms): 124 to 1,255 s each on 16 vCPUs (Intel Xeon).", "r²SCAN+rVV10 single point of a slab in our DFT code, 7 runs (48 to 120 atoms): 191 to 850 s each on 16 vCPUs (Intel Xeon)."]}